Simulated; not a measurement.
{"formula": "IrSiTe", "space_group": "P2_1/c", "property": "Seebeck coefficient against doping and temperature", "of": {"carriers": "holes"}, "method": {"name": "Boltzmann equation at a constant relaxation time, on r²SCAN's bands with spin–orbit coupling", "program": "The DFT code and BoltzTraP2 26.3.1", "known_error": "In our only tests with gaps over 1 eV in r²SCAN, on three oxides and TiCoSb, whose gaps reach 2.2 eV, it fell short of all 14 measured coefficients, typically by a third."}, "notes": ["BoltzTraP2 interpolated the bands from 568 k-points that symmetry leaves distinct, and misses further points near the edges by about 3 meV.", "Each mass is that of one parabolic band with as many holes and the same conductivity or Seebeck coefficient. Those are of the holes alone, and count the undoped crystal's own among them.", "The values without an axis are for grains of all orientations side by side. In so low a symmetry the axes are the conductivity's principal ones, which are found anew at each doping and temperature.", "While one sign of carrier conducts, the coefficient depends on how the relaxation time changes with energy, and not on its length. The second set of values has scattering in proportion to the density of states, which in doped crystals missed measurements by more, nearly always falling short, and sometimes had the wrong sign.", "The highest power factor is sought among the dopings of 10¹⁷ to 10²¹ per cm³ that give the coefficient the carriers' own sign, and leave the Fermi level within 0.5 eV of the gap.", "Doping only moves the Fermi level in the static crystal's bands, which is crude at 10²¹ per cm³. Phonon drag and polarons are left out, and whether the crystal can be so doped or so heated isn't calculated."], "caution": "Some of these results are doubtful; see the notes after them.", "structure": {"cell": {"a": 6.358, "b": 6.289, "c": 6.363, "beta": 113.54}, "sites": [["Ir", "4e", 0.2108, 0.016, 0.2058], ["Si", "4e", 0.143, 0.1477, 0.8328], ["Te", "4e", 0.3405, 0.6191, 0.1417]], "relaxed_in": "r²SCAN", "starting_structure": "a calculated one from the Alexandria database"}, "values": {"net_doping_per_cm3": [1e+18, 1e+19, 1e+20, 1e+21], "seebeck_coefficient_microvolt_per_K": {"300 K": [519, 327, 175, 70], "600 K": [666, 469, 281, 122], "900 K": [654, 534, 340, 160]}, "seebeck_coefficient_with_scattering_by_density_of_states_microvolt_per_K": {"300 K": [408, 217, 68, 13], "600 K": [541, 344, 162, 42], "900 K": [581, 425, 234, 79]}, "seebeck_coefficient_by_axis_microvolt_per_K": {"best conducting": {"300 K": [513, 322, 168, 55], "600 K": [649, 452, 263, 102], "900 K": [667, 513, 318, 139]}, "second": {"300 K": [535, 344, 192, 80], "600 K": [687, 489, 300, 132], "900 K": [661, 548, 353, 168]}, "third": {"300 K": [521, 330, 185, 111], "600 K": [713, 516, 331, 172], "900 K": [592, 585, 391, 205]}}, "conductivity_over_relaxation_time_1e18_per_ohm_m_s": {"300 K": [0.065, 0.64, 5.9, 46], "600 K": [0.05, 0.5, 4.8, 38], "900 K": [0.045, 0.39, 3.8, 32]}, "conductivity_over_relaxation_time_by_axis_1e18_per_ohm_m_s": {"best conducting": {"300 K": [0.13, 1.3, 12, 77], "600 K": [0.094, 0.93, 8.8, 62], "900 K": [0.074, 0.66, 6.4, 49]}, "second": {"300 K": [0.043, 0.43, 4.2, 41], "600 K": [0.04, 0.4, 3.9, 35], "900 K": [0.038, 0.34, 3.3, 29]}, "third": {"300 K": [0.019, 0.19, 1.7, 18], "600 K": [0.018, 0.18, 1.8, 18], "900 K": [0.021, 0.18, 1.8, 18]}}, "undoped_seebeck_coefficient_microvolt_per_K": {"600 K": 399, "900 K": 251}, "undoped_seebeck_coefficient_with_scattering_by_density_of_states_microvolt_per_K": {"600 K": 634, "900 K": 399}, "undoped_seebeck_coefficient_by_axis_microvolt_per_K": {"best conducting": {"600 K": 704, "900 K": 452}, "second": {"600 K": 295, "900 K": 229}, "third": {"600 K": -254, "900 K": -127}}, "undoped_conductivity_over_relaxation_time_1e18_per_ohm_m_s": {"600 K": 0.00025, "900 K": 0.019}, "undoped_conductivity_over_relaxation_time_by_axis_1e18_per_ohm_m_s": {"best conducting": {"600 K": 0.00038, "900 K": 0.027}, "second": {"600 K": 0.00021, "900 K": 0.017}, "third": {"600 K": 0.00015, "900 K": 0.013}}, "undoped_carriers_of_each_sign_per_cm3": {"600 K": 3300000000000000.0, "900 K": 3.2e+17}, "fermi_level_below_the_valence_band_top_eV": {"300 K": [-0.08, -0.02, 0.06, 0.19], "600 K": [-0.25, -0.13, 0.0, 0.16], "900 K": [-0.44, -0.27, -0.09, 0.12]}, "conductivity_mass_in_electron_masses": {"300 K": [0.43, 0.44, 0.48, 0.62], "600 K": [0.56, 0.56, 0.58, 0.73], "900 K": [0.72, 0.72, 0.74, 0.88]}, "seebeck_mass_in_electron_masses": {"300 K": [1.2, 1.3, 1.7, 2.4], "600 K": [1.9, 1.9, 2.0, 2.3], "900 K": [2.1, 2.1, 2.2, 2.2]}, "highest_power_factor_over_relaxation_time_1e10_W_per_m_K2_s": {"300 K": 26, "600 K": 60, "900 K": 83}, "doping_at_that_power_factor_per_cm3": {"300 K": 5e+20, "600 K": 6e+20, "900 K": 9e+20}, "seebeck_coefficient_at_that_power_factor_microvolt_per_K": {"300 K": 101, "600 K": 151, "900 K": 171}, "gap_of_these_bands_eV": 1.11}, "ground_state": {"method": "r²SCAN", "program": "dft", "energy_above_hull_meV_per_atom": 0, "magnetic_order": "none"}, "notes_on_the_results": {"notes": ["The undoped crystal's own electrons and holes change the coefficient by 10 μV/K or more up to 10¹⁸ per cm³ at 900 K, and the second set's often at heavier doping and lower temperature too. Those values hang on the gap, and on giving electrons and holes the same relaxation time. r²SCAN usually makes a gap too narrow. HSE06 gives these bands a gap of 1.51 eV.", "The bands have a gap of 1.11 eV, against a gap of 1.13 eV without spin–orbit coupling.", "Within 0.3 eV of their top, the valence bands have maxima at a point near k = (0.1, 0, 0.37) (2 valleys), at a point near k = (0.52, 0, −0.28) (2 valleys, 0.06 eV lower), at the zone-boundary point k = (0, 0.5, 0.5) (one valley, 0.10 eV lower), at the zone-boundary point k = (0, 0.5, 0.5) (one valley, 0.15 eV lower) and further off at other points. Here k is in the reciprocal axes of the conventional cell. Valleys with a barrier of under 15 meV between them count as one.", "The undoped values hang on the gap, and the coefficient above all on the assumption that electrons and holes have the same relaxation time. At 600 K they hold only for a perfect crystal, since a real one's defects can outnumber so few carriers. At 600 K the coefficient can be tens of μV/K off, since the sums count no state over 18 kT from the Fermi level. At 300 K the gap is too wide for the sums to give them.", "The remaining notes are on the crystal's structure and ground state.", "Without spin–orbit coupling, a narrow gap in r²SCAN of a compound of Sb, Te, Hg or Tl can be too wide as well as too narrow."]}, "run_times": {"this_property": ["r²SCAN+SOC single point with band energies, 5 runs (12 atoms, 40 k-points): from 26 s (bands at 60 k-points) to 46 s (bands at 146 k-points) on 16 vCPUs, summing to 3.1 min.", "BoltzTraP2, band interpolation and Boltzmann transport (12 atoms, 10 bands, 568 irreducible k-points): 10 s on 4 vCPUs (AMD EPYC).", "BoltzTraP2, band interpolation and search for valleys (12 atoms, 10 bands, 568 irreducible k-points): 6 s on 4 vCPUs (AMD EPYC).", "Together these used 51 vCPU-minutes."]}}